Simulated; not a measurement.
{"material": "amorphous SiO₂/largely crystalline HfO₂ with an oxide layer of Ti, at 10.9×10¹⁴ cations/cm²", "family": "thinner and thicker dipole layers between amorphous silica and largely crystalline hafnia", "design": {"dopant": "Ti", "codopant": null, "share": 50, "cations": 12}, "added_cations_1e14_per_cm2": {"Ti": 10.88}, "method": "Learned potentials made this structure. NEP89 quenched the two films, and PET-MAD relaxed them, and then, with every mass set to 25 u, melted the middle of the stack at 5000 K, held it at 3200 K for 4.5 ps, cooled it to 1400 K in 9 ps and then to 100 K, and relaxed it. r²SCAN at 500 eV (PAW, Γ point, dipole correction) then relaxed it for up to 12 steps, towards 0.12 eV/Å. Atoms tagged 0 stayed where the potentials put them, and those tagged 2 moved as one body. The undoped stacks' and crystalline oxides' values were calculated beforehand in the DFT code, with the same PAW files. A threshold shift is the vacuum step of a blank, which is the same stack with a layer of HfO₂, less this stack's. The blank's layer has as many cations as this one. What HSE06 adds to the blank is taken from a blank with eight. No cell was tested for whether bonds still join the silica to the hafnia.", "check_against_measurements": "At this dose the method failed its check. With La, Al and Y, mean shifts from the blank were 0.37 V off, where predicting no shift gives 0.29, though the three came out in the measured order. From the stack with no layer, which wasn't the check's zero, they were 0.20 V off. The measured values were interpolated or scaled from other doses, and the other elements and quantities are unchecked at this one. Measured with Ti alone, in other stacks: about +0.25 V for 1 nm of its oxide (Maeng et al., Applied Physics Letters 96, 082905, 2010).", "limits": "There is no silicon channel, gate metal or fixed charge, and the layer was put at the interface by hand. The potentials have no explicit long-range electrostatics. PET-MAD's energies favour large dipoles more than r²SCAN's do, so it probably exaggerates differences between layers. The slab's free faces can set its gap. The melt's height is fixed by an assumed volume for each oxide, which the added thickness mostly repeats.", "note": "This is one small glass. Its step scatters from glass to glass by 0.6 to 1.2 V, depending on the layer, so only the mean of many is a prediction. A state's shares are as the DFT code divides it among the atoms, and another division would give other shares.", "zero_of_the_shifts": "The blank only adds HfO₂ to HfO₂, which should shift nothing, yet its vacuum step lies 0.41 ± 0.05 V from that of the stack with no layer, for an unknown cause. So the zero of these shifts is unsure by about that much, and those from the blank were mostly more negative than the measured ones. This layer's mean shift is negative from the blank and positive from the stack with no layer, so the calculation doesn't show which way it moves a threshold.", "threshold_shift_of_all_cells_V": {"mean": -0.198, "standard_error": 0.073, "cells": 126, "mean_from_the_stack_with_no_layer": 0.211}, "r2SCAN": {"vacuum_step_hafnia_less_silica_eV": -1.731, "slab_gap_eV": 3.02, "highest_filled_state_shares": {"Si": 0.0, "O": 0.93, "Hf": 0.01, "Ti": 0.05}, "lowest_empty_state_shares": {"Si": 0.0, "O": 0.2, "Hf": 0.04, "Ti": 0.76}, "threshold_shift_V": 0.208, "largest_force_left_eV_per_angstrom": 0.074, "dopants": {"Ti": {"effective_coordination_number": 4.46, "oxygen_bond_angstrom": 1.88, "share_of_its_oxygens_on_Si": 0.06, "share_of_its_oxygens_on_Hf": 0.6}}, "Si_O_Si_bridges": 47, "oxygens_on_one_Si": 2, "O_O_bonds": 0}, "structure_from_the_learned_potentials": {"cell_angstrom": [10.5, 10.5, 30.0], "elements": "Si O O O O O O O O O Si Si O Si O O O O O Si O O Si Si Si O O Si O O O O O Si Si Si Si O O O Si O Si O O Si O Si O O O O O O O Si Si O O Si O Si Si O O Si O O O O O Si Hf Hf O Hf Hf O O O Hf O Hf O O O O O O O O O O O Hf Hf O O O O O O O O O O O Hf O O O Hf O Hf Hf O Hf O O Hf O Hf Hf O O Hf O O Hf O O Hf Hf O Hf O O O Hf O Hf O O Hf Ti O Ti Ti Ti Ti O Ti Ti O O O Ti O O O O O O O O O O O Ti Ti O O O O O O O Ti Ti O", "tags": "010010000000111110100001100110100011110101010110101010110010011000011110111212122212222222211122112221121221121212111212122211122111212111121221111111111111111111111111111111111111", "positions_angstrom": [[1.001, 0.464, 6.202], [0.956, 9.408, 9.926], [0.733, 9.462, 5.576], [10.414, 1.648, 5.861], [2.96, 9.32, 11.95], [9.079, 9.995, 8.54], [3.467, 5.588, 7.415], [7.79, 6.24, 5.214], [2.524, 7.428, 5.589], [0.857, 7.606, 7.527], [3.625, 1.691, 6.666], [9.263, 5.832, 5.797], [1.134, 8.79, 16.072], [4.44, 9.832, 11.654], [4.692, 0.844, 12.231], [8.153, 4.258, 12.409], [7.248, 6.736, 11.782], [1.061, 4.887, 7.764], [9.057, 2.389, 15.429], [0.24, 6.236, 8.157], [2.949, 3.075, 7.153], [9.174, 3.035, 7.894], [0.988, 7.881, 5.925], [8.209, 5.848, 12.729], [2.147, 3.898, 11.157], [4.939, 6.402, 5.266], [7.831, 2.153, 5.836], [0.067, 1.536, 11.549], [0.128, 6.388, 9.788], [4.55, 7.909, 7.347], [4.811, 2.021, 9.917], [6.599, 3.22, 7.894], [0.977, 0.293, 7.808], [2.572, 4.368, 8.027], [7.382, 3.6, 11.173], [0.052, 10.446, 9.063], [0.485, 6.456, 11.397], [7.512, 9.001, 10.388], [10.41, 6.859, 5.205], [5.505, 8.668, 12.04], [3.802, 6.824, 6.382], [7.879, 2.373, 10.19], [9.294, 2.764, 6.27], [7.591, 4.658, 9.868], [5.089, 1.95, 5.998], [6.476, 7.886, 10.982], [2.634, 4.048, 9.605], [7.906, 3.385, 8.871], [0.904, 2.922, 11.498], [3.947, 0.714, 7.9], [4.216, 2.542, 15.311], [9.305, 6.053, 7.421], [10.3, 1.23, 9.991], [6.349, 5.993, 7.376], [1.683, 5.376, 11.652], [4.696, 2.311, 11.511], [7.565, 9.588, 8.87], [6.233, 4.165, 5.44], [0.906, 7.914, 11.941], [6.339, 5.727, 5.77], [6.504, 0.295, 8.644], [4.987, 0.634, 9.1], [1.424, 9.363, 11.484], [2.498, 0.951, 5.755], [7.126, 8.416, 7.851], [6.422, 2.822, 6.307], [9.533, 4.225, 5.545], [9.748, 6.191, 12.406], [5.701, 7.232, 9.697], [6.5, 7.951, 15.97], [4.528, 9.915, 10.035], [5.906, 7.376, 8.082], [3.414, 0.14, 19.051], [7.08, 0.286, 19.339], [0.614, 6.415, 17.715], [8.84, 7.003, 24.367], [0.095, 5.021, 19.154], [1.837, 8.258, 22.782], [3.749, 1.674, 20.5], [1.84, 0.283, 22.977], [3.589, 9.67, 23.266], [5.339, 8.258, 22.784], [3.443, 5.272, 19.377], [0.093, 5.854, 24.79], [3.589, 3.047, 24.737], [8.84, 5.531, 22.98], [0.09, 8.293, 24.739], [5.338, 3.007, 22.781], [7.086, 3.046, 24.736], [7.089, 8.296, 24.742], [3.591, 0.606, 24.791], [7.18, 4.194, 21.129], [1.902, 3.797, 19.099], [7.086, 6.933, 21.18], [3.59, 4.418, 23.266], [0.09, 9.668, 23.268], [3.565, 4.129, 21.126], [5.589, 0.936, 16.469], [0.09, 3.045, 24.735], [7.089, 0.606, 24.795], [1.84, 3.008, 22.781], [7.163, 9.482, 21.126], [10.477, 1.526, 21.053], [3.59, 5.856, 24.793], [10.27, 0.136, 17.522], [8.839, 8.258, 22.784], [5.342, 0.282, 22.976], [7.253, 5.651, 19.511], [6.004, 2.063, 18.782], [5.338, 5.532, 22.977], [3.459, 6.632, 17.72], [7.089, 9.668, 23.27], [0.098, 9.055, 21.043], [1.841, 7.003, 24.364], [5.43, 2.922, 20.616], [7.225, 9.919, 17.347], [5.366, 2.9, 17.018], [8.839, 0.282, 22.981], [3.492, 9.404, 21.105], [5.34, 1.753, 24.364], [2.126, 6.763, 15.591], [8.839, 1.754, 24.366], [5.339, 7.003, 24.366], [7.088, 5.857, 24.79], [3.539, 9.608, 17.144], [5.445, 8.262, 20.629], [3.498, 1.675, 17.665], [0.09, 0.606, 24.791], [1.841, 1.755, 24.364], [7.569, 6.098, 17.421], [5.259, 9.877, 19.369], [2.013, 7.978, 20.728], [7.088, 4.419, 23.266], [8.809, 1.348, 19.194], [0.091, 4.419, 23.265], [8.698, 9.141, 19.234], [7.018, 1.636, 20.993], [3.913, 6.962, 20.457], [10.348, 0.059, 19.525], [1.842, 5.533, 22.974], [8.777, 2.755, 20.683], [3.586, 8.297, 24.736], [8.839, 3.007, 22.782], [1.831, 2.544, 20.727], [1.975, 2.983, 17.086], [9.712, 5.2, 15.728], [2.48, 8.182, 17.204], [8.709, 1.135, 14.129], [3.758, 0.883, 15.761], [0.484, 10.481, 15.974], [0.047, 4.074, 21.023], [0.117, 6.798, 16.085], [7.74, 8.166, 17.528], [7.03, 3.881, 16.417], [5.442, 4.65, 19.322], [3.415, 3.217, 11.902], [6.158, 9.902, 15.583], [3.716, 4.146, 17.51], [1.59, 6.158, 20.077], [1.922, 8.927, 18.929], [4.516, 10.005, 14.778], [7.686, 6.068, 14.234], [4.98, 5.565, 15.424], [9.884, 10.395, 14.533], [1.781, 1.332, 15.903], [9.227, 6.555, 19.879], [1.997, 4.14, 15.766], [7.19, 0.168, 14.317], [8.992, 3.778, 16.558], [8.613, 8.037, 20.815], [9.247, 1.686, 12.465], [8.673, 4.14, 18.992], [9.226, 7.915, 16.472], [0.876, 0.244, 12.146], [5.98, 3.211, 11.868], [1.608, 1.026, 19.333], [6.471, 7.574, 18.95], [6.705, 6.06, 15.758], [3.293, 5.479, 16.119], [0.118, 3.439, 17.55]]}, "structure_after_r2SCAN": {"cell_angstrom": [10.5, 10.5, 30.0], "elements": "Si O O O O O O O O O Si Si O Si O O O O O Si O O Si Si Si O O Si O O O O O Si Si Si Si O O O Si O Si O O Si O Si O O O O O O O Si Si O O Si O Si Si O O Si O O O O O Si Hf Hf O Hf Hf O O O Hf O Hf O O O O O O O O O O O Hf Hf O O O O O O O O O O O Hf O O O Hf O Hf Hf O Hf O O Hf O Hf Hf O O Hf O O Hf O O Hf Hf O Hf O O O Hf O Hf O O Hf Ti O Ti Ti Ti Ti O Ti Ti O O O Ti O O O O O O O O O O O Ti Ti O O O O O O O Ti Ti O", "tags": "010010000000111110100001100110100011110101010110101010110010011000011110111212122212222222211122112221121221121212111212122211122111212111121221111111111111111111111111111111111111", "positions_angstrom": [[1.001, 0.464, 6.202], [0.986, 9.413, 9.914], [0.733, 9.462, 5.576], [10.414, 1.648, 5.861], [3.011, 9.29, 11.961], [9.079, 9.995, 8.54], [3.467, 5.588, 7.415], [7.79, 6.24, 5.214], [2.524, 7.428, 5.589], [0.857, 7.606, 7.527], [3.625, 1.691, 6.666], [9.263, 5.832, 5.797], [1.569, 8.843, 16.204], [4.482, 9.824, 11.653], [4.723, 0.84, 12.237], [8.166, 4.263, 12.412], [7.296, 6.749, 11.841], [1.061, 4.887, 7.764], [9.496, 2.444, 15.543], [0.24, 6.236, 8.157], [2.949, 3.075, 7.153], [9.174, 3.035, 7.894], [0.988, 7.881, 5.925], [8.31, 5.847, 12.721], [2.209, 3.925, 11.139], [4.939, 6.402, 5.266], [7.831, 2.153, 5.836], [0.152, 1.563, 11.532], [0.168, 6.404, 9.778], [4.55, 7.909, 7.347], [4.821, 2.011, 9.922], [6.599, 3.22, 7.894], [0.977, 0.293, 7.808], [2.572, 4.368, 8.027], [7.397, 3.62, 11.168], [0.054, 10.44, 9.064], [0.565, 6.469, 11.367], [7.536, 8.994, 10.385], [10.41, 6.859, 5.205], [5.551, 8.67, 12.042], [3.802, 6.824, 6.382], [7.891, 2.38, 10.201], [9.294, 2.764, 6.27], [7.608, 4.67, 9.859], [5.089, 1.95, 5.998], [6.518, 7.872, 10.994], [2.698, 4.06, 9.595], [7.906, 3.385, 8.871], [0.946, 2.964, 11.42], [3.947, 0.714, 7.9], [4.691, 2.62, 15.405], [9.305, 6.053, 7.421], [10.292, 1.214, 10.005], [6.349, 5.993, 7.376], [1.784, 5.415, 11.63], [4.726, 2.31, 11.512], [7.565, 9.588, 8.87], [6.233, 4.165, 5.44], [0.929, 7.937, 11.933], [6.339, 5.727, 5.77], [6.504, 0.295, 8.644], [4.988, 0.629, 9.098], [1.482, 9.373, 11.464], [2.498, 0.951, 5.755], [7.126, 8.416, 7.851], [6.422, 2.822, 6.307], [9.533, 4.225, 5.545], [9.832, 6.135, 12.333], [5.738, 7.217, 9.708], [6.957, 7.965, 16.1], [4.537, 9.91, 10.036], [5.906, 7.376, 8.082], [3.896, 0.172, 19.127], [7.546, 0.305, 19.446], [1.076, 6.425, 17.818], [9.33, 6.984, 24.476], [0.562, 5.056, 19.272], [2.327, 8.238, 22.891], [4.231, 1.692, 20.591], [2.33, 0.264, 23.086], [4.079, 9.65, 23.375], [5.829, 8.238, 22.893], [3.915, 5.291, 19.483], [0.583, 5.834, 24.899], [4.079, 3.027, 24.846], [9.33, 5.512, 23.09], [0.58, 8.274, 24.848], [5.828, 2.988, 22.89], [7.576, 3.026, 24.846], [7.579, 8.276, 24.851], [4.081, 0.587, 24.9], [7.67, 4.201, 21.238], [2.368, 3.816, 19.203], [7.563, 6.94, 21.292], [4.08, 4.399, 23.375], [0.58, 9.649, 23.378], [4.04, 4.137, 21.23], [6.025, 0.966, 16.601], [0.58, 3.026, 24.844], [7.579, 0.587, 24.904], [2.33, 2.989, 22.89], [7.655, 9.486, 21.229], [10.961, 1.531, 21.155], [4.08, 5.836, 24.902], [10.739, 0.203, 17.617], [9.329, 8.238, 22.893], [5.832, 0.263, 23.086], [7.725, 5.655, 19.625], [6.47, 2.081, 18.893], [5.828, 5.513, 23.086], [3.88, 6.655, 17.822], [7.579, 9.649, 23.38], [0.588, 9.072, 21.15], [2.331, 6.984, 24.473], [5.907, 2.927, 20.723], [7.664, 9.936, 17.473], [5.82, 2.942, 17.132], [9.329, 0.262, 23.09], [3.98, 9.403, 21.23], [5.83, 1.734, 24.473], [2.569, 6.827, 15.695], [9.329, 1.734, 24.475], [5.829, 6.984, 24.476], [7.578, 5.837, 24.9], [4.024, 9.631, 17.241], [5.914, 8.278, 20.746], [3.951, 1.719, 17.755], [0.58, 0.587, 24.9], [2.331, 1.736, 24.473], [8.054, 6.12, 17.544], [5.727, 9.903, 19.499], [2.499, 7.999, 20.83], [7.578, 4.4, 23.375], [9.282, 1.35, 19.317], [0.581, 4.4, 23.374], [9.196, 9.143, 19.328], [7.492, 1.644, 21.106], [4.396, 6.979, 20.544], [10.835, 0.077, 19.626], [2.332, 5.514, 23.083], [9.257, 2.757, 20.794], [4.076, 8.277, 24.845], [9.329, 2.988, 22.891], [2.311, 2.562, 20.828], [2.421, 3.02, 17.198], [10.139, 5.252, 15.82], [2.935, 8.229, 17.298], [9.106, 1.18, 14.262], [4.227, 0.96, 15.836], [0.944, 10.547, 16.062], [0.53, 4.078, 21.132], [0.574, 6.828, 16.188], [8.205, 8.177, 17.645], [7.47, 3.929, 16.529], [5.918, 4.662, 19.43], [3.446, 3.217, 11.908], [6.581, 9.909, 15.731], [4.18, 4.184, 17.614], [2.063, 6.176, 20.197], [2.408, 8.958, 19.036], [4.962, 10.059, 14.872], [7.999, 6.079, 14.284], [5.428, 5.613, 15.567], [10.356, 10.49, 14.606], [2.249, 1.383, 15.992], [9.701, 6.555, 19.998], [2.437, 4.196, 15.891], [7.638, 0.145, 14.486], [9.436, 3.836, 16.678], [9.082, 8.05, 20.918], [9.402, 1.728, 12.541], [9.143, 4.149, 19.094], [9.69, 7.945, 16.584], [1.0, 0.289, 12.099], [5.997, 3.227, 11.861], [2.096, 1.047, 19.442], [6.961, 7.602, 19.074], [7.154, 6.066, 15.879], [3.734, 5.527, 16.228], [0.576, 3.487, 17.646]]}, "run_times": ["melt and quench of 2 cells with the learned potential PET-MAD, 64 runs (180 atoms): 2,387 to 5,662 s each on 4 vCPUs (AMD EPYC, Intel Xeon).", "r²SCAN relaxation, 128 runs (180 atoms): 97 to 650 s each on 16 vCPUs (AMD EPYC, Intel Xeon).", "HSE06 single point, 4 runs (180 atoms): 464 to 600 s each on 16 vCPUs (AMD EPYC)."]}